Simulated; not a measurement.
{"formula": "PtCuZn4", "space_group": "C2/m", "property": "Bader charges", "method": {"name": "r²SCAN, with Bader's analysis of the density", "program": "our DFT code", "known_error": "In our tests on over 100 crystals, our DFT code's and VASP's mean charges of an element differed by 0.01 e in the median, and by about 0.3 e at most, in perchlorates, where our DFT code's match a calculation with all the electrons."}, "notes": ["Sites are numbered by element in the order of the structure's list, and are given only where an element's atoms differ by 0.05 e or more.", "A Bader charge is not an oxidation state: in a salt it's usually smaller, and in an alloy it also counts how the atoms share the space.", "Our own script averages the atoms' charges, and gives any maximum of the density on a bond between two like atoms of a non-metal or metalloid to those atoms.", "Electrons between the atoms, as in an electride, count as an atom's unless the density has a maximum there.", "The values leave out spin–orbit coupling."], "values": {"mean_charges_e": {"Pt": -1.06, "Cu": -0.08, "Zn": 0.29}, "charges_of_unlike_sites_e": {"Zn1": 0.31, "Zn2": 0.26}, "mean_basin_volumes_Å3": {"Pt": 19.8, "Cu": 12.7, "Zn": 12.2}}, "structure": {"cell": {"a": 8.578, "b": 3.649, "c": 5.483, "beta": 108.67}, "sites": [["Pt", "2a", 0, 0, 0], ["Cu", "2c", 0, 0, 0.5], ["Zn", "4i", 0.335, 0, 0.1726], ["Zn", "4i", 0.337, 0, 0.6629]], "relaxed_in": "r²SCAN", "starting_structure": "a calculated one from the Alexandria database"}, "ground_state": {"method": "r²SCAN", "program": "our DFT code", "energy_above_hull_meV_per_atom": 54, "magnetic_order": "none"}, "run_times": {"this_property": ["Our DFT code, r²SCAN single point with Bader charges (6 atoms, 1,323 k-points): 9 s on 16 vCPUs (AMD EPYC)."]}}